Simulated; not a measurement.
{"material": "amorphous Si₇₀Ge₁₆Al₁₄ oxide", "family": "silicate glasses and oxynitrides", "design": {"base": "Si", "second": "Ge", "second_percent": 16, "third": "Al", "third_percent": 14, "fourth": null, "fourth_percent": 0, "nitrogen": 0}, "nominal_atomic_percent": {"Al": 4.78, "Ge": 5.46, "O": 65.87, "Si": 23.89}, "method": "The learned potential PET-MAD-S 1.6 cooled 6 melts of about 100 atoms (starting temperature 4200 to 4500 K) at 92 to 99 K/ps, with its pressure corrected to DFT's, to 45% of their starting temperature, and then to 300 K in a few ps. r²SCAN+rVV10 then relaxed each glass's atoms and volume at 0 K. Springs kept the hot anions from pairing. So fast a quench leaves more disorder than a real glass has, and the composition may really crystallise or unmix. VASP then calculated the cells in r²SCAN+rVV10 at one k-point, without spin. A cell counts as relaxed if no force is over 0.15 eV/Å. A learned potential proposes how the ions follow a strain or a field, and directions in which it slides are pinned. That can leave one cell's modulus a fifth too high. The moduli are Voigt's averages, an upper bound. Neighbours are counted within 1.32 times the cation's usual distance to its three nearest anions, and their means are over the cations. The mean bond length averages each kind of bond's median. The formation energy is from the elements' crystals and molecules, whose runs had their own cutoff and k-meshes, with no correction. The electrons' responses are plain r²SCAN's. The spectrum is of independent electrons on a finer mesh, with the empty bands raised by HSE06's shift. Tauc's line is fitted where α is 30,000 to 100,000 per cm, and no gap is given where it ends well below the cells' lowest transitions. The index is at 633 nm, from ε∞ in a finite field, with that spectrum's dispersion.", "check_against_measurements": {"summary": "Against measurements on dense films and bulk glasses of oxides and oxynitrides, this method's mean error, and its root-mean-square error in a change, were: density 1% low and 5% (45 cases); Young's modulus 18% low and 21% (29 cases); index 1% high and 3% (34 cases); dielectric constant κ 3% low and 37% (76 cases); Tauc gap 13% low and 23% (31 cases, and 1 with no value). Over amorphous materials of all sorts, they were 1% high and 2% for 50 bond lengths, and 1% high and 13% for 53 coordination numbers. No formation energy or thermal conductivity was compared.", "properties": {"density": {"bar": "met", "least_change_taken_as_resolved": "12%"}, "Young's modulus": {"bar": "missed, with an error in a change of 21% (23% among films), against a bar of 11% and 64% for predicting no change", "least_change_taken_as_resolved": "26%"}, "refractive index": {"bar": "missed, with an error in a change of 4.1% among films, against a bar of 3.5% and 19% for predicting no change", "least_change_taken_as_resolved": "7%"}, "dielectric constant κ": {"bar": "missed, with an error in a change of 37% (45% among films), against a bar of 15% and 90% for predicting no change", "least_change_taken_as_resolved": "57%"}, "Tauc gap": {"bar": "missed, with an error in a change of 23%, against a bar of 9% and 39% for predicting no change", "least_change_taken_as_resolved": "26%"}, "mean bond length": {"bar": "missed, with an error in a change of 2.7% among films, against a bar of 2% and 22% for predicting no change", "least_change_taken_as_resolved": "4%"}, "mean coordination number": {"bar": "missed, with an error in a change of 13% (15% among films), against a bar of 10% and 69% for predicting no change", "least_change_taken_as_resolved": "17%"}}}, "density_g_per_cm3": {"mean": 2.549, "standard_error": 0.043, "cells": 6}, "youngs_modulus_gpa": {"mean": 63.56, "standard_error": 5.368, "cells": 6}, "refractive_index": {"mean": 1.503, "standard_error": 0.007, "cells": 4}, "static_dielectric_constant": {"mean": 4.37, "standard_error": 0.099, "cells": 4}, "tauc_gap_ev": {"mean": 6.285, "standard_error": 0.267, "cells": 4}, "mean_coordination": {"mean": 4.005, "standard_error": 0.03, "cells": 6}, "mean_bond_length_angstrom": {"mean": 1.657, "standard_error": 0.003, "cells": 6}, "formation_energy_ev_per_atom": {"mean": -2.76, "standard_error": 0.01, "cells": 6}, "reuss_lower_bound_on_youngs_modulus_gpa": 54.193, "neighbours": {"Al": {"O": {"number": 4.0, "median_distance_angstrom": 1.741}}, "Ge": {"O": {"number": 4.03, "median_distance_angstrom": 1.743}}, "O": {"Al": {"number": 0.283, "median_distance_angstrom": 1.741}, "Ge": {"number": 0.336, "median_distance_angstrom": 1.743}, "Si": {"number": 1.455, "median_distance_angstrom": 1.621}}, "Si": {"O": {"number": 4.0, "median_distance_angstrom": 1.621}}}, "spectrum": {"note": "Near and below the gap it includes the defect states that so fast a quench leaves.", "photon_energy_ev": [5.3, 5.8, 6.3, 6.8, 7.3, 7.8, 8.3, 8.8, 9.3], "epsilon_2": [0.009, 0.019, 0.038, 0.106, 0.17, 0.345, 0.568, 0.659, 0.7]}, "notes_on_the_results": {"remarks": ["HSE06's highest filled and lowest empty levels at Γ, which may be a defect's, lie 6.01, 4.55, 4.79, 6.05 eV apart in the cells. It puts the six levels on each side of the gap 1.29 eV further apart, on average, than r²SCAN does.", "Tauc's line is fitted to the cells' mean r²SCAN spectrum of independent electrons, raised by that much, where α is 30,000 to 100,000 cm⁻¹. α first reaches 10,000 cm⁻¹ at 6.50 eV and 100,000 cm⁻¹ at 8.00 eV.", "The cells' own indices are 1.516, 1.485, 1.513, 1.499, and those cells' mean density is 2.514 g/cm³."]}, "run_times": ["melt and quench on the learned potential PET-MAD-S 1.6 (with VASP's single points, to correct its pressure), 5 runs (97 to 102 atoms): 5,063 to 6,863 s each on 4 vCPUs (AMD EPYC, Intel Xeon).", "r²SCAN+rVV10 relaxation in VASP, 6 runs (97 to 102 atoms): 349 to 4,065 s each on 16 vCPUs (AMD EPYC, Intel Xeon).", "r²SCAN response to a field in VASP, 4 runs (100 to 102 atoms): 1,406 to 2,825 s each on 16 vCPUs (AMD EPYC).", "r²SCAN response to a field in VASP (again, by damped steps, as the Born charges had missed their sum rule), 3 runs (100 to 102 atoms): 1,968 to 4,938 s each on 16 vCPUs (AMD EPYC).", "r²SCAN+rVV10 force constants in VASP, 4 runs (100 to 102 atoms): 821 to 1,468 s each on 16 vCPUs (AMD EPYC, Intel Xeon).", "r²SCAN+rVV10 elastic constants in VASP, 6 runs (97 to 102 atoms): 1,669 to 3,963 s each on 16 vCPUs (AMD EPYC, Intel Xeon).", "HSE06 levels in VASP, 4 runs (100 to 102 atoms): 147 to 280 s each on 16 vCPUs (AMD EPYC, Intel Xeon).", "r²SCAN optical spectrum in VASP, 4 runs (100 to 102 atoms): 451 to 930 s each on 16 vCPUs (AMD EPYC, Intel Xeon).", "melt and quench on the learned potential PET-MAD-S 1.6 (102 atoms): 5,302 s on 4 vCPUs (AMD EPYC)."]}